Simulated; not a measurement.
{"formula": "Li2MnNpS4", "space_group": "P2/m", "property": "band gap", "method": {"name": "HSE06, without phonons or spin–orbit coupling", "program": "dft", "known_error": "We have no test on such magnets, and in our tests on four magnetic dioxides of actinides HSE06 missed the measured gap by 0.3 eV on average."}, "notes": ["Whether the gap is direct is judged in the zone of the magnetic cell, which is twice as large as the crystal's primitive cell and folds its bands.", "Spin–orbit coupling, which is left out, splits a partly filled f shell, and may change this gap markedly.", "The remaining notes are on the crystal's structure and ground state.", "A partly filled 5f shell has several states in r²SCAN, and a calculation can end in one that is up to 0.1 eV per atom above the lowest, with another gap and another ranking of the magnetic orders.", "The ground state's moments on neptunium are the spins alone, without the orbital moments that spin–orbit coupling brings. The real moments on neptunium, and their order, may be quite different, or they may vanish.", "r²SCAN puts the filled 5f levels of neptunium too high and the empty ones too low, so the real gap may be much wider than r²SCAN's.", "r²SCAN can choose the wrong magnetic order, or give one to a crystal that really has none."], "caution": "The crystal's structure or ground state is in some doubt; see the notes after the results.", "values": {"band_gap_eV": 1.81, "gap_type": "indirect", "least_direct_gap_eV": 1.93, "band_gap_with_spin_orbit_eV": null}, "structure": {"cell": {"a": 6.446, "b": 3.859, "c": 6.498, "beta": 108.81}, "sites": [["Li", "1a", 0, 0, 0], ["Li", "1e", 0.5, 0.5, 0], ["Mn", "1f", 0, 0.5, 0.5], ["Np", "1g", 0.5, 0, 0.5], ["S", "2m", 0.238, 0, 0.7393], ["S", "2n", 0.2456, 0.5, 0.2489]], "relaxed_in": "r²SCAN", "starting_structure": "a calculated one from the Alexandria database"}, "ground_state": {"method": "r²SCAN", "program": "dft", "energy_above_hull_meV_per_atom": 12, "band_gap_eV": 0.74, "band_gap_with_spin_orbit_eV": 0.72, "magnetic_order": "antiferromagnetic"}, "notes_on_the_results": {"notes": ["HSE06 with spin–orbit coupling isn't set up here for magnets. The change that the coupling makes in r²SCAN would leave a gap of 1.79 eV, but what it does to this partly filled shell there needn't hold in HSE06.", "The remaining notes are on the crystal's structure and ground state.", "In its magnetic order, a distortion shifts atoms by up to 0.01 Å, which is averaged out in the structure that is given."]}, "run_times": {"this_property": ["HSE06 single point with band energies, 2 runs (16 atoms, 30 k-points, bands at 9 k-points, spin-polarised): 9.9 to 15 min each on 16 vCPUs.", "PBEsol+U single point, 3 runs (16 atoms, 8 k-points, spin-polarised): 10 s to 1.9 min each on 4 vCPUs (Intel Xeon), summing to 2.6 min.", "PBEsol+U search for the lowest filling of the orbitals (16 atoms, 8 k-points, spin-polarised, light settings): 4.0 min on 4 vCPUs (Intel Xeon).", "Together these used 7.0 vCPU-hours."]}}